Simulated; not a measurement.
{"formula": "CaMg5Ag6", "space_group": "Immm", "property": "optical response and colour of a metal", "method": {"name": "r²SCAN", "program": "dft", "known_error": "In our tests on 21 metals, its reflectance near 633 nm missed the measured one by 4 percentage points in the median, but by 19 to 28 in copper, TiN and AuAl₂, and in an earlier test by 38 in VN."}, "notes": ["The spectrum is that of independent particles, without local fields or spin–orbit coupling. The free electrons' damping isn't calculated, but taken as 0.1 eV. The transitions between bands are smeared by 0.1 eV, and their lifetimes, which would smooth peaks and dips, are left out.", "A reflectance is a flat surface's at normal incidence, and the colour is that of its mirror reflection in daylight. They and ε are means over polarisations. The film is free-standing and has that mean ε, and the sunlight is AM1.5G. The sphere is far smaller than the wavelength, and a value for a range is a mean over photon energy.", "r²SCAN puts the filled d bands of Ag too high, so any transitions from them begin too low, in a true metal by some tenths of an eV.", "The lowest plasmon is taken as the first energy at which ε₁ rises through zero with an ε₂ under 2, or under 5 if that zero is sharp. The strongest peak of energy loss can lie far higher. Over 8 eV ε₁ often grazes zero, so the plasmon can be many eV wide, and another zero could have counted. Its energy hasn't been tested against measurement."], "structure": {"cell": {"a": 4.774, "b": 6.792, "c": 14.232}, "sites": [["Ca", "2a", 0, 0, 0], ["Mg", "2d", 0.5, 0, 0.5], ["Mg", "4i", 0, 0, 0.3319], ["Mg", "4j", 0.5, 0, 0.1629], ["Ag", "4h", 0, 0.2273, 0.5], ["Ag", "8l", 0, 0.2621, 0.1741]], "relaxed_in": "r²SCAN", "starting_structure": "a calculated one from the Alexandria database"}, "values": {"unscreened_plasma_energy_of_free_electrons_eV": 6.3, "least_unscreened_plasma_energy_over_polarisations_eV": 5.83, "polarisation_of_plasmon_and_onset": "along b", "lowest_plasmon_eV": 8.35, "interband_onset_eV": null, "reflectance_percent": {"450 nm": 84, "550 nm": 85, "633 nm": 85, "650 nm": 85}, "permittivity_at_633_nm": {"ε1": -22, "ε2": 9.5}, "interband_ε2": {"0.5 eV": 110, "0.75 eV": 56, "1 eV": 33, "1.25 eV": 28, "1.5 eV": 22, "2 eV": 8.7, "3 eV": 2.9, "5 eV": 2.7}, "plasmonic_quality_−ε1/ε2_at_633_nm": 2.3, "colour_CIELAB": {"L*": 94, "a*": -1, "b*": 1, "C*": 2}, "sunlight_absorbed_by_an_opaque_piece_percent": 15, "daylight_through_a_10_nm_film_percent": 33, "width_of_hyperbolic_range_eV": 0.0, "absorption_of_a_small_sphere_in_water_um2_per_um3": {"400 to 700 nm": 14, "700 to 1350 nm": 2.0}, "mean_interband_ε2_from_800_to_2500_nm": 44}, "ground_state": {"method": "r²SCAN", "program": "dft", "energy_above_hull_meV_per_atom": 35, "magnetic_order": "none"}, "notes_on_the_results": {"notes": ["The free electrons' plasma energy is 6.30 eV (6.5 along a, 6.5 along b and 5.8 along c). The plasmon is given for light polarised along b, where the crystal conducts best. With the transitions between bands, the lowest plasmon lies at 8.35 eV, where that polarisation's ε₁ rises through zero and ε₂, with the free electrons' part, is 1.2.", "Up to 8 eV, the mean ε₂ of the transitions between bands has a local peak of 3.2 at 5.4 eV. For light polarised along b, the ε₂ of the transitions between bands is already over 1 at 0.3 eV, the lowest energy that is looked at, so no onset is given. A clear window, in which it stays under 1 just above the plasmon, is looked for only where the plasmon lies under 5 eV.", "At 633 nm, depending on the polarisation, it reflects 79% along a, 88% along b and 87% along c, a contrast of 9 points.", "Between 0.5 and 5 eV, a small sphere of it in water absorbs with its most prominent peak at 4.01 eV, where its cross-section for each volume is 218 μm² per μm³ and ε is −3.5 + 1.5i for the polarisation that absorbs most. The sphere's plasmon needs ε₁ near −3.5 and a small ε₂."]}, "run_times": {"this_property": ["r²SCAN single point with independent-particle optics (12 atoms, 243 k-points, 162 bands, k·p interpolation between the k-points): 2.3 min on 4 vCPUs (AMD EPYC)."]}}